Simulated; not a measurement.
{"formula": "Sr3Ag2In4", "space_group": "C2/m", "property": "optical response and colour of a metal", "method": {"name": "r²SCAN", "program": "dft", "known_error": "In our tests on 21 metals, its reflectance near 633 nm missed the measured one by 4 percentage points in the median, but by 19 to 28 in copper, TiN and AuAl₂, and in an earlier test by 38 in VN."}, "notes": ["The spectrum is that of independent particles, without local fields or spin–orbit coupling. The free electrons' damping isn't calculated, but taken as 0.1 eV. The transitions between bands are smeared by 0.1 eV, and their lifetimes, which would smooth peaks and dips, are left out.", "A reflectance is a flat surface's at normal incidence, and the colour is that of its mirror reflection in daylight. They and ε are means over polarisations. The film is free-standing and has that mean ε, and the sunlight is AM1.5G. The sphere is far smaller than the wavelength, and a value for a range is a mean over photon energy. The dip is the lowest clear local minimum from 390 to 750 nm, and its place is only rough.", "r²SCAN puts the filled d bands of Ag too high, so any transitions from them begin too low, in a true metal by some tenths of an eV.", "The lowest plasmon is taken as the first energy at which ε₁ rises through zero with an ε₂ under 2, or under 5 if that zero is sharp. The strongest peak of energy loss can lie far higher. Over 8 eV ε₁ often grazes zero, so the plasmon can be many eV wide, and another zero could have counted. Its energy hasn't been tested against measurement."], "values": {"unscreened_plasma_energy_of_free_electrons_eV": 3.28, "least_unscreened_plasma_energy_over_polarisations_eV": 2.4, "polarisation_of_plasmon_and_onset": "in the direction in which the crystal conducts best", "lowest_plasmon_eV": 10.49, "interband_onset_eV": null, "reflectance_percent": {"450 nm": 50, "550 nm": 64, "633 nm": 65, "650 nm": 65}, "permittivity_at_633_nm": {"ε1": -10, "ε2": 20}, "dip_in_reflectance": {"wavelength_nm": 410, "reflectance_percent": 44}, "interband_ε2": {"0.5 eV": 39, "0.75 eV": 24, "1 eV": 18, "1.25 eV": 19, "1.5 eV": 38, "2 eV": 19, "3 eV": 8.2, "5 eV": 4.0}, "plasmonic_quality_−ε1/ε2_at_633_nm": 0.5, "colour_CIELAB": {"L*": 83, "a*": -3, "b*": 11, "C*": 12}, "sunlight_absorbed_by_an_opaque_piece_percent": 41, "daylight_through_a_10_nm_film_percent": 29, "width_of_hyperbolic_range_eV": 0.0, "absorption_of_a_small_sphere_in_water_um2_per_um3": {"400 to 700 nm": 24, "700 to 1350 nm": 4.7}, "mean_interband_ε2_from_800_to_2500_nm": 26}, "structure": {"cell": {"a": 11.835, "b": 4.913, "c": 9.584, "beta": 112.77}, "sites": [["Sr", "2a", 0, 0, 0], ["Sr", "4i", 0.3181, 0, 0.3567], ["Ag", "4i", 0.4066, 0, 0.7362], ["In", "4i", 0.0187, 0, 0.3564], ["In", "4i", 0.2574, 0, 0.9165]], "relaxed_in": "r²SCAN", "starting_structure": "a calculated one from the Alexandria database"}, "ground_state": {"method": "r²SCAN", "program": "dft", "energy_above_hull_meV_per_atom": 8, "magnetic_order": "none"}, "notes_on_the_results": {"notes": ["The free electrons' plasma energy is 3.28 eV (4.0 along b, 3.3 at 11° from c and 2.4 at 12° from a). The plasmon is given for light polarised in the direction in which the crystal conducts best. That polarisation's ε₁ first rises through zero at 1.03 eV, but with an ε₂ of 16 that is too damped to count as a plasmon. The lowest zero that is sharp, or has little loss, is the plasmon at 10.49 eV.", "Up to 8 eV, the mean ε₂ of the transitions between bands has local peaks of 37 at 1.6 eV and 9.7 at 3.4 eV. For light polarised in the direction in which the crystal conducts best, the ε₂ of the transitions between bands is already over 1 at 0.3 eV, the lowest energy that is looked at, so no onset is given. A clear window, in which it stays under 1 just above the plasmon, is looked for only where the plasmon lies under 5 eV.", "At 633 nm, by axis, ε is −17 + 22i nearly perpendicular to the bc plane, −7.9 + 19i along b and −5.8 + 19i at 10° from c. Depending on the polarisation, the reflectance runs from 60 to 72%, a contrast of 12 points.", "The absorption of a small sphere of it in water has no strong, clear peak between 0.5 and 5 eV, but rises to 122 μm² per μm³ by 5 eV. The sphere's plasmon needs ε₁ near −3.5 and a small ε₂.", "From 0.40 eV to 1.19 eV, ε₁ is negative for one polarisation and positive for another, and that is the widest of several such stretches. But to count as hyperbolic it has to be larger in size than ε₂ in both, and no such range is 0.05 eV wide. Within that stretch it comes nearest at 0.80 eV, where ε is −21 + 28i along c and 18 + 22i perpendicular to the bc plane."]}, "run_times": {"this_property": ["r²SCAN single point with independent-particle optics (9 atoms, 240 k-points, 120-point k-mesh for the optics, 146 bands, k·p interpolation between the k-points): 2.1 min on 4 vCPUs (AMD EPYC)."]}}